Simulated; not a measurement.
{"property": "capture of carriers at a defect's level", "host": "SiGe, ordered as zinc blende (the real alloy is random)", "formula": "SiGe", "space_group": "F-43m", "defect": "Ga on a site of Si next to Ga on a site of Si", "symbol": "Ga_Si–Ga_Si", "level": "(0/-1)", "series": ["Capture at the levels of Ga_Si–Ga_Si in SiGe, ordered as zinc blende (the real alloy is random)", "Capture at the (0/-1) level of Ga_Si in SiGe, ordered as zinc blende (the real alloy is random), alone and with a neighbouring defect"], "method": "Every value is calculated by DFT, and not measured, in our plane-wave PAW DFT code. Each is under its method's name: the screened hybrid HSE06; DD-r²SCAN, which is r²SCAN with a share of 1/ε∞ = 0.081 of unscreened exact exchange; the middle-range hybrid HISS; or plain r²SCAN, whose gap is too narrow. The cell has 216 sites, on r²SCAN's lattice, with a shifted 2×2×2 k-mesh and smooth cutoffs centred on 360 eV (HSE06 and HISS) and 390 eV (DD-r²SCAN and r²SCAN). The defect's runs and the band edges take large frozen cores for Ge. Each charge's start came from a search of many sites, shapes and spins in r²SCAN and HSE06, on an earlier build. HSE06 relaxed those starts. To find two states that a downhill path joins, one charge's structure is then given the other charge and relaxed. Each method relaxed both states at those spins, and followed each along the line through the minima, with closed shells kept unpolarised. Lower electronic states were searched for at both minima's structures, and not at the other points. The points take a looser SCF tolerance than the default, which moved a test's energy by under 0.2 meV. Where the carrier leaves its orbital on the defect, the difference of the two curves is extended as a straight line. Levels have Kumagai and Oba's correction (Phys. Rev. B 89, 195205), and count from that method's own band edges. Cross-sections follow Alkauskas, Yan and Van de Walle (Phys. Rev. B 90, 075202), on each method's anharmonic curves. All take HSE06's electron–phonon coupling with the bands within 26 meV of the edge, uncorrected for the cell's charge, and a point charge's Sommerfeld factor at HSE06's harmonic mean mass. That analysis is by our own code. There is no spin–orbit coupling, dispersion term, vibrational entropy or narrowing of the gap by vibrations.", "lab_check": {"result": "This kind missed most of the marks that were set before it was compared with measurements. Only its levels passed. The figures are HSE06's, mostly for Si, Ge and GaN, and no gate oxide or silicon nitride was checked.", "levels": "Passed in HSE06 and DD-r²SCAN, and missed in the other two. 55 of 57 were found, and missed by 0.13 eV on average (10% of the gap), and by up to 0.67. DD-r²SCAN's missed by 0.13, HISS's by 0.18 and r²SCAN's by 0.28. Differences within a host missed by 0.14 eV, which is 90% of their mean size, though those over 0.2 eV had the right sign in 93% of pairs. The only three in oxides (Ga₂O₃ and ZnO) were all about 0.4 eV too shallow (34 to 71% of their depth). HSE06's gaps of GaN and AlN are 8% too narrow, and the other hybrids' 5 to 16% too wide. Oxides' gaps may be further off.", "relaxation_energies": "Missed. 20 were too large by 0.17 eV on average (53% of the measured mean), as an offset and not a factor, and the other hybrids' were larger still. In GaN about 0.07 eV of that comes from how the measured ones are defined. Changes within a host were good to 28%, and those over 0.1 eV had the right sign in 96% of pairs. Ten phonon energies were 37% too low, largely as they leave out the ions beyond the cell.", "light": "Missed. All 16 energies were too low, by 0.45 eV on average (17%; DD-r²SCAN's missed by 12% and HISS's by 11%) and by up to 1.3 in ZnO, though changes over 0.2 eV within a host all had the right sign. Ten widths in GaN were within 11% on average, but their order was unreliable.", "cross_sections": "Missed badly. 30 of 44 got a value. The 16 that release under three times their relaxation energy were off by a median factor of 10, and by up to 10⁵. The other 14 were off by a median factor of about 6,000, and by up to 10¹⁰ or more, nearly all too low, as were all 7 at attractive centres.", "barriers": "Missed. The cross-sections' own had a value for only 11, which missed by 0.02 eV on average, or as much as their size. Of the 16 classical barriers on the curves, 8 were under 0.1 eV, and the rest were 0.12 to 2.3 eV. So a high barrier or a small cross-section here doesn't show that the real capture is slow."}, "known_error": "A random sample, of 69 levels of 25 defects, was repeated in HSE06 in a cell about twice as large, at one k-point. In gaps over 2 eV the levels moved by 0.3% of the gap on average, the relaxation energies by 1.5% of their mean and the barriers by 5% of theirs. In narrower gaps those were 1.3%, 7% and 27%, the last mostly in a few cases. Cross-sections typically moved under twofold, but at worst by over 10⁵ (in Ge). By the later, fuller set of those repeats, about one in nine distances between the minima, and one in seven Huang–Rhys factors, moved by 10% or more. Searching 26 crossings in all coordinates changed their barriers by about 20% of their mean, and lowered 5 by over 0.1 eV. In a small cell, VASP's HSE06 repeated 172 sums of the two relaxation energies to 0.3% of their mean in the wider gaps, and to 0.5% in the narrower. In one more it ended in another electronic state, and was 55% higher. A barrier that rests on an extended curve is rough. Searching 61 defects again, with three times the random moves, found a lower state at 7 of their 183 stable charges (4%).", "definitions": "Q is the mass-weighted distance along the straight line from the higher charge's minimum (x = 0) to the lower's (x = 1). A charge's relaxation energy is its energy at the other's structure above its own minimum. Its phonon energy is from the cell's curvature along Q about that minimum, and its Huang–Rhys factor counts the phonons in its relaxation. A barrier on the curves is the least classical energy at which the two states meet, with the carrier at its band's edge. Tunnelling or a crossing off the line can make a real activation energy far lower, and a repulsive centre's field adds to it. Marcus's is (released − λ)²/4λ, for the mean relaxation energy λ, where the two are within twofold. A capture is inverted if it releases more than the final charge's relaxation energy. Light's energies are vertical ones, between the level and that band's edge. They're given where they lie in the gap and both charges keep the carrier on the defect, and don't show that it glows. A width is at half height, for a Gaussian. It takes one vibration along the line for all those in the cell, and so is narrower than they would give wherever soft and stiff ones both take part. A cross-section is for direct capture by many phonons alone, into one final structure, and is the coefficient over √(3kT/m), with the density-of-states mass. It leaves out capture through excited or hydrogen-like states, other vibrations, Auger capture and light, so a real one can be far larger. The carrier is taken to be in its band, though many oxides trap holes by themselves. A host's atom between the sites, with an empty site beside it, has sometimes just swung aside by about 1 Å, with its bonds whole. A small v is a vacancy.", "notes_with_values_in_HSE06_unless_they_name_another_method": ["Some of these results are doubtful; see the notes after them."], "band_gap_eV": {"HSE06": 1.09, "DD-r²SCAN": 1.1, "HISS": 1.35, "r²SCAN": 0.77}, "level_above_valence_band_eV": {"HSE06": 0.09, "HISS": 0.1}, "distance_between_the_minima_u½Å": {"HSE06": 0.56, "HISS": 0.81}, "longest_move_of_an_atom_Å": {"HSE06": 0.03, "HISS": 0.04}, "states": [{"charge": 0, "net_spin_μB": 0, "structure_in_HSE06": "One Ga lies on a 4-fold site of Si, with 4 Ge at 2.42 to 2.48 Å. One Ga lies on a 4-fold site of Si, with 4 Ge at 2.42 to 2.48 Å. Those two atoms are 3.85 Å apart.", "relaxation_energy_eV": {"HSE06": 0.01, "HISS": 0.02}, "phonon_energy_meV": {"HSE06": 18, "HISS": 16}, "Huang_Rhys_factor": {"HSE06": 0.69, "HISS": 1.2}}, {"charge": -1, "net_spin_μB": 1, "structure_in_HSE06": "One Ga lies on a 4-fold site of Si, with 4 Ge at 2.42 to 2.45 Å. One Ga lies on a 4-fold site of Si, with 4 Ge at 2.42 to 2.45 Å. Those two atoms are 3.88 Å apart.", "relaxation_energy_eV": {"HSE06": 0.01, "HISS": 0.03}, "phonon_energy_meV": {"HSE06": 21, "HISS": 19}, "Huang_Rhys_factor": {"HSE06": 0.69, "HISS": 1.6}}], "electron_capture": {"reaction": "Ga_Si–Ga_Si(0) + e⁻ → Ga_Si–Ga_Si(-1)", "centre": "neutral", "energy_released_eV": {"HSE06": 1.0, "HISS": 1.25}, "barrier_rests_on_an_extended_curve_in": "HSE06 and HISS", "barrier_on_the_curves_eV": {"HSE06": "over 2.5", "HISS": "over 2.5"}, "Marcus's_barrier_eV": {"HSE06": "over 2.5", "HISS": "over 2.5"}, "emitted_light_eV": {"HSE06": 0.98, "HISS": 1.22}, "its_width_at_0_K_eV": {"HSE06": 0.04, "HISS": 0.06}, "absorbed_light_that_frees_the_carrier_eV": {"HSE06": 1.01, "HISS": 1.27}, "no_cross_section": "No usable electron–phonon coupling was obtained."}, "hole_capture": {"reaction": "Ga_Si–Ga_Si(-1) + h⁺ → Ga_Si–Ga_Si(0)", "centre": "attractive", "energy_released_eV": {"HSE06": 0.09, "HISS": 0.1}, "barrier_rests_on_an_extended_curve_in": "HSE06 and HISS", "barrier_on_the_curves_eV": {"HSE06": 0.13, "HISS": 0.12}, "Marcus's_barrier_eV": {"HSE06": 0.12, "HISS": 0.06}, "emitted_light_eV": {"HSE06": 0.08, "HISS": 0.08}, "its_width_at_0_K_eV": {"HSE06": 0.03, "HISS": 0.04}, "absorbed_light_that_frees_the_carrier_eV": {"HSE06": 0.11, "HISS": 0.13}, "no_cross_section": "No usable electron–phonon coupling was obtained."}, "agreement_between_methods": {"the_level_lies": {"in the gap's lower half": "HSE06 and HISS"}, "the_lower_barrier_on_the_curves_is": {"the hole's": "HSE06 and HISS"}, "the_electron's_capture_is": {"inverted": "HSE06 and HISS"}, "the_hole's_capture_is": {"inverted": "HSE06 and HISS"}, "range_of_λ_among_the_hybrids_as_percent_of_its_mean": 60}, "atoms_in_HSE06": {"orbital_that_takes_the_carrier": "By Löwdin's projections at x = 0.5 and one k-point, which can make like atoms differ, it has 7% on Ge5 (mostly p) and 6% on Ge7 (mostly p), and 33% on the half of the atoms that is furthest from the defect.", "bonds_and_near_distances_that_change_most_Å_from_0_to_-1": ["Ge7–Ga1 2.477 → 2.454", "Ge6–Ga2 2.477 → 2.454", "Ge5–Ga1 2.469 → 2.451", "Ge5–Ga2 2.468 → 2.451", "Si1–Ge8 2.414 → 2.404", "Si2–Ge9 2.413 → 2.404"], "columns": "atom | place at x = 0, in Å from the defect's middle | move to x = 1, in Å | moments at x = 0 and 1, in μB", "nearest_atoms": ["Ga1 | 1.36 0.00 -1.36 | 0.01 0.02 -0.01 | 0.00 0.06", "Ga2 | -1.36 0.00 1.36 | -0.01 0.02 0.01 | 0.00 0.06", "Ge1 | -2.79 -1.36 -0.04 | 0.00 0.00 0.01 | 0.00 0.01", "Ge2 | -0.04 -1.36 -2.79 | 0.01 0.00 0.00 | 0.00 0.01", "Ge3 | 2.79 -1.36 0.04 | 0.00 0.00 -0.01 | 0.00 0.01", "Ge4 | 0.04 -1.36 2.79 | -0.01 0.00 -0.01 | 0.00 0.01", "Ge5 | 0.00 1.54 0.00 | 0.00 -0.03 0.00 | 0.00 0.12", "Ge6 | -2.77 1.48 2.77 | -0.01 -0.01 0.01 | 0.00 0.06", "Ge7 | 2.77 1.48 -2.77 | 0.01 -0.01 -0.01 | 0.00 0.06", "Si1 | -4.14 0.05 4.14 | -0.01 0.01 0.01 | 0.00 0.02", "Si2 | 4.14 0.05 -4.14 | 0.01 0.01 -0.01 | 0.00 0.02", "Ge8 | -5.54 1.43 5.54 | -0.01 0.00 0.01 | 0.00 0.01", "Ge9 | 5.54 1.43 -5.54 | 0.01 0.00 -0.01 | 0.00 0.01"]}, "curves_in_HSE06": {"columns": "x | Q in u½Å | the cell's energy in eV above its own minimum, of Ga_Si–Ga_Si(0) | of Ga_Si–Ga_Si(-1). Brackets mark a point that the curve leaves out, as one charge's electrons are changing their state there or before it, and a dash one that wasn't obtained.", "points": ["-14.09 | -7.88 | 2.592 | –", "-10.46 | -5.85 | 1.405 | (2.051)", "-7.04 | -3.94 | 0.617 | (1.010)", "-3.42 | -1.91 | 0.139 | 0.298", "0.00 | 0.00 | 0.000 | 0.015", "0.50 | 0.28 | 0.003 | 0.004", "1.00 | 0.56 | 0.012 | 0.000", "4.15 | 2.32 | (0.178) | 0.126", "9.16 | 5.12 | – | 0.883", "10.96 | 6.13 | – | 1.401", "14.06 | 7.87 | – | 2.599"]}, "host_crystal": {"primitive_cell_Å": ["2.7734 -2.7734 0.0000", "-2.7734 0.0000 -2.7734", "2.7734 2.7734 0.0000"], "supercell_matrix": [[3, 6, 3], [3, 0, 3], [3, 0, -3]], "nearest_image_Å": 16.6, "means_over_directions_in_HSE06": {"optical_permittivity": 12.37, "static_permittivity": 12.4}, "masses_of_one_band_and_valley_in_HSE06": {"electron": {"density_of_states": 0.33, "harmonic_mean": 0.26}, "hole": {"density_of_states": 0.46, "harmonic_mean": 0.16}}}, "notes_on_the_results": {"notes_with_values_in_HSE06_unless_they_name_another_method": ["In HSE06 and HISS the carrier's orbital reaches across much of the cell, so its values may depend on the cell's size.", "In DD-r²SCAN and r²SCAN a carrier spread over the cell on relaxing, so there are no values."]}, "run_times": ["HSE06 relaxation and search for lower electronic states in our DFT code, 3 runs (216 atoms): 34 to 42 s each on one H100.", "HSE06 in our DFT code: both charges' relaxations, the points of both curves, and the searches for lower electronic states (216 atoms): 306 s on one H100.", "HSE06 relaxation of the perfect supercell, and band edges in the primitive cell, in our DFT code (216 atoms): 20 s on one H200.", "DD-r²SCAN in our DFT code: both charges' relaxations, the points of both curves, and the searches for lower electronic states (216 atoms): 500 s on one H100.", "DD-r²SCAN relaxation of the perfect supercell, and band edges in the primitive cell, in our DFT code (216 atoms): 28 s on one H200.", "HISS in our DFT code: both charges' relaxations, the points of both curves, and the searches for lower electronic states (216 atoms): 425 s on one H100.", "HISS relaxation of the perfect supercell, and band edges in the primitive cell, in our DFT code (216 atoms): 24 s on one H200.", "r²SCAN in our DFT code: both charges' relaxations, the points of both curves, and the searches for lower electronic states (216 atoms): 2,854 s on 32 vCPUs (AMD EPYC 9755).", "r²SCAN relaxation of the perfect supercell, and band edges in the primitive cell, in our DFT code (216 atoms): 45 s on 32 vCPUs (AMD EPYC)."]}